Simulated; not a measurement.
{"material": "amorphous SiO₂/largely crystalline HfO₂ with an oxide layer of 75% Sn and 25% Ca", "family": "dipole layers between amorphous silica and largely crystalline hafnia", "design": {"dopant": "Ca", "codopant": "Sn", "share": 75}, "added_cations_1e14_per_cm2": {"Ca": 1.81, "Sn": 5.44}, "method": "Learned potentials made this structure. NEP89 quenched the two films, and PET-MAD relaxed them, and then, with every mass set to 25 u, melted the middle of the stack at 5000 K, held it at 3200 K for 4.5 ps, cooled it to 1400 K in 9 ps and then to 100 K, and relaxed it. r²SCAN at 500 eV (PAW, Γ point, dipole correction) then relaxed it for up to 12 steps, towards 0.12 eV/Å. Atoms tagged 0 stayed where the potentials put them, and those tagged 2 moved as one body. The undoped stacks' and crystalline oxides' values were calculated beforehand in the DFT code, with the same PAW files. A threshold shift is the vacuum step of a blank, which is the same stack with a layer of HfO₂, less this stack's.", "check_against_measurements": "This method missed its check: for six elements, differences between mean shifts were 0.32 V off, where 0.25 was allowed and predicting no change gives 0.44. That supports a large change's direction, and not its size. The other quantities are unchecked. No measured shift was compared for Ca. No measured shift was compared for Sn.", "limits": "There is no silicon channel, gate metal or fixed charge, and the layer was put at the interface by hand. The potentials have no explicit long-range electrostatics. PET-MAD's energies favour large dipoles more than r²SCAN's do, so it probably exaggerates differences between layers. The slab's free faces can set its gap. The melt's height is fixed by an assumed volume for each oxide, which the added thickness mostly repeats.", "note": "This is one small glass. Its step scatters from glass to glass by 0.6 to 1.2 V, depending on the layer, so only the mean of many is a prediction. A state's shares are as the DFT code divides it among the atoms, and another division would give other shares.", "zero_of_the_shifts": "The blank only adds HfO₂ to HfO₂, which should shift nothing, yet its vacuum step lies 0.26 ± 0.05 V from that of the stack with no layer, for an unknown cause. So the zero of these shifts is unsure by about that much, and those from the blank were mostly more negative than the measured ones. This layer's mean shift is negative from the blank and positive from the stack with no layer, so the calculation doesn't show which way it moves a threshold.", "threshold_shift_of_all_cells_V": {"mean": -0.205, "standard_error": 0.081, "cells": 120, "mean_from_the_stack_with_no_layer": 0.043}, "left_out_of_the_mean_because": "the gap was under 0.2 eV", "r2SCAN": {"vacuum_step_hafnia_less_silica_eV": -1.604, "slab_gap_eV": 0.007, "highest_filled_state_shares": {"Si": 0.01, "O": 0.78, "Hf": 0.03, "Ca": 0.0, "Sn": 0.19}, "lowest_empty_state_shares": {"Si": 0.01, "O": 0.64, "Hf": 0.02, "Ca": 0.0, "Sn": 0.33}, "threshold_shift_V": -0.538, "largest_force_left_eV_per_angstrom": 0.153, "dopants": {"Ca": {"effective_coordination_number": 5.84, "oxygen_bond_angstrom": 2.476, "share_of_its_oxygens_on_Si": 0.4, "share_of_its_oxygens_on_Hf": 0.67}, "Sn": {"effective_coordination_number": 4.18, "oxygen_bond_angstrom": 1.981, "share_of_its_oxygens_on_Si": 0.52, "share_of_its_oxygens_on_Hf": 0.39}}, "Si_O_Si_bridges": 39, "oxygens_on_one_Si": 18, "O_O_bonds": 0}, "structure_from_the_learned_potentials": {"cell_angstrom": [10.5, 10.5, 29.0], "elements": "Si Si O O O Si O Si Si O O Si O O Si O O O O O O Si O O Si Si Si Si O O O Si O O O O Si O Si O O O O O Si O O O Si O O Si O Si O O Si O O O Si O Si O O O O O Si O Si O Hf O Hf O O O O O O O O O Hf Hf Hf Hf O O O O O O O Hf Hf Hf O O O O O Hf Hf O O O O Hf O Hf O O O Hf O Hf Hf O Hf O O Hf O O O O Hf Hf Hf O Hf O O O O O Hf O Hf O O O O Ca O O O O O O O O O Sn O Sn O Sn O Sn Ca O Sn Sn", "tags": "1101001110111000010010110100001001100010000000110111110001011111001110111111111111212121212221121122212222212222121221221212122121211121211112221111111111111111111111", "positions_angstrom": [[2.198, 6.743, 11.503], [5.779, 7.566, 9.407], [6.332, 1.3, 5.094], [6.756, 4.41, 11.003], [5.314, 8.679, 8.301], [4.929, 1.329, 5.947], [1.582, 1.876, 13.386], [7.584, 3.282, 10.257], [2.094, 2.002, 11.857], [9.841, 3.925, 6.821], [6.053, 4.248, 15.852], [3.615, 9.792, 14.611], [10.136, 5.081, 10.198], [1.359, 10.039, 5.34], [8.41, 9.022, 7.288], [3.289, 8.158, 5.52], [5.456, 6.79, 6.317], [9.066, 2.782, 10.83], [3.045, 9.826, 7.533], [9.927, 9.384, 6.859], [4.596, 6.612, 9.916], [8.284, 3.799, 7.282], [2.427, 8.333, 11.132], [7.798, 9.23, 14.55], [10.483, 0.13, 5.985], [7.33, 8.686, 16.004], [7.74, 1.018, 5.868], [6.879, 6.454, 7.011], [4.402, 2.863, 6.027], [0.426, 1.409, 6.855], [5.955, 0.588, 12.655], [3.821, 6.833, 6.3], [3.861, 0.31, 5.257], [2.355, 0.012, 15.388], [6.102, 2.911, 20.107], [8.003, 7.577, 6.683], [0.567, 2.962, 7.247], [3.082, 6.84, 7.778], [10.431, 3.494, 10.25], [7.867, 2.301, 6.854], [8.279, 9.181, 8.88], [9.19, 0.723, 5.114], [6.716, 6.516, 8.63], [3.444, 5.372, 5.673], [4.472, 10.071, 8.306], [1.948, 3.514, 6.672], [7.968, 2.001, 17.949], [4.352, 0.021, 9.843], [2.856, 9.693, 5.903], [2.627, 2.832, 17.418], [6.641, 1.983, 10.027], [3.487, 5.846, 9.005], [8.998, 7.383, 10.717], [5.861, 0.774, 16.301], [8.104, 3.951, 8.874], [0.556, 2.949, 8.865], [3.469, 4.04, 6.623], [0.667, 6.626, 11.996], [7.447, 10.14, 6.65], [8.654, 3.54, 15.526], [7.078, 3.276, 15.099], [3.396, 10.02, 12.991], [9.764, 6.132, 11.387], [2.353, 5.768, 10.164], [3.98, 4.497, 8.128], [5.157, 0.792, 7.481], [1.938, 0.559, 11.087], [0.598, 2.142, 15.754], [2.126, 9.692, 11.979], [7.414, 4.981, 6.586], [8.128, 8.716, 10.453], [9.288, 1.227, 13.728], [7.625, 4.736, 19.876], [3.359, 0.254, 18.232], [7.403, 1.312, 19.722], [4.612, 7.272, 18.189], [8.858, 10.484, 19.84], [0.876, 9.048, 18.439], [4.407, 4.58, 18.477], [10.464, 10.352, 16.293], [5.523, 8.082, 20.328], [9.113, 2.913, 20.278], [2.376, 9.524, 23.898], [2.336, 10.216, 20.542], [2.373, 2.839, 22.372], [1.83, 0.933, 17.189], [5.873, 8.088, 22.378], [4.02, 9.54, 19.748], [4.124, 6.685, 21.892], [5.791, 0.111, 19.726], [9.375, 9.52, 23.903], [7.623, 9.207, 22.085], [2.373, 1.463, 23.845], [9.716, 5.362, 19.914], [6.876, 1.639, 15.337], [4.126, 0.174, 23.47], [0.511, 0.416, 14.345], [0.548, 3.547, 19.681], [2.374, 6.714, 23.848], [0.624, 9.207, 22.082], [0.627, 6.686, 21.891], [9.715, 8.158, 20.265], [0.624, 3.957, 22.08], [5.874, 2.84, 22.372], [7.625, 0.173, 23.471], [2.372, 4.272, 23.899], [7.622, 6.687, 21.892], [1.23, 5.032, 15.14], [4.123, 1.436, 21.888], [7.624, 5.423, 23.471], [0.626, 1.435, 21.887], [9.374, 2.839, 22.372], [0.712, 6.602, 17.544], [5.875, 4.268, 23.902], [0.808, 9.597, 12.892], [4.124, 5.423, 23.473], [7.625, 1.435, 21.888], [5.533, 5.885, 16.924], [0.625, 5.423, 23.47], [9.374, 6.71, 23.845], [0.381, 10.19, 19.986], [4.124, 3.958, 22.084], [2.579, 7.644, 20.203], [9.374, 8.089, 22.376], [2.46, 2.823, 20.22], [4.127, 9.21, 22.081], [9.374, 1.459, 23.841], [6.658, 9.941, 16.882], [2.375, 8.09, 22.375], [4.174, 2.661, 18.851], [0.625, 0.174, 23.468], [3.474, 5.744, 16.171], [4.304, 6.251, 19.825], [3.04, 6.291, 12.807], [5.873, 9.517, 23.906], [0.893, 7.933, 15.001], [9.375, 4.27, 23.9], [8.581, 8.264, 17.012], [1.859, 4.804, 17.042], [0.073, 3.874, 17.769], [0.668, 6.851, 19.582], [5.875, 1.458, 23.84], [7.625, 3.958, 22.082], [5.871, 6.709, 23.847], [4.853, 0.127, 15.211], [10.327, 3.683, 13.845], [3.635, 2.469, 11.621], [9.007, 5.386, 12.6], [1.848, 5.154, 19.269], [6.548, 8.272, 10.624], [8.442, 9.865, 11.507], [1.077, 3.188, 11.359], [5.951, 5.443, 20.558], [3.708, 8.23, 14.903], [7.024, 3.487, 13.51], [5.129, 1.331, 11.075], [6.408, 7.377, 15.925], [9.524, 2.395, 16.917], [0.509, 1.406, 18.724], [6.859, 5.392, 12.767], [5.289, 1.768, 17.423], [2.435, 6.69, 14.674], [7.562, 8.558, 19.291], [7.141, 5.538, 18.183], [0.057, 8.356, 16.706], [7.755, 0.169, 13.19]]}, "structure_after_r2SCAN": {"cell_angstrom": [10.5, 10.5, 29.0], "elements": "Si Si O O O Si O Si Si O O Si O O Si O O O O O O Si O O Si Si Si Si O O O Si O O O O Si O Si O O O O O Si O O O Si O O Si O Si O O Si O O O Si O Si O O O O O Si O Si O Hf O Hf O O O O O O O O O Hf Hf Hf Hf O O O O O O O Hf Hf Hf O O O O O Hf Hf O O O O Hf O Hf O O O Hf O Hf Hf O Hf O O Hf O O O O Hf Hf Hf O Hf O O O O O Hf O Hf O O O O Ca O O O O O O O O O Sn O Sn O Sn O Sn Ca O Sn Sn", "tags": "1101001110111000010010110100001001100010000000110111110001011111001110111111111111212121212221121122212222212222121221221212122121211121211112221111111111111111111111", "positions_angstrom": [[2.268, 6.633, 11.484], [5.772, 7.561, 9.4], [6.332, 1.3, 5.094], [6.805, 4.445, 11.001], [5.314, 8.679, 8.301], [4.929, 1.329, 5.947], [1.668, 1.731, 13.394], [7.604, 3.264, 10.24], [2.146, 1.888, 11.857], [9.841, 3.925, 6.821], [6.244, 4.002, 15.927], [3.718, 9.567, 14.556], [10.163, 5.02, 10.281], [1.359, 10.039, 5.34], [8.41, 9.022, 7.288], [3.289, 8.158, 5.52], [5.456, 6.79, 6.317], [9.06, 2.76, 10.842], [3.045, 9.826, 7.533], [9.927, 9.384, 6.859], [4.595, 6.596, 9.912], [8.284, 3.799, 7.282], [2.541, 8.211, 11.108], [7.874, 8.978, 14.436], [10.483, 0.13, 5.985], [7.489, 8.428, 15.912], [7.74, 1.018, 5.868], [6.879, 6.454, 7.011], [4.402, 2.863, 6.027], [0.426, 1.409, 6.855], [6.045, 0.57, 12.675], [3.821, 6.833, 6.3], [3.861, 0.31, 5.257], [2.455, -0.248, 15.361], [6.051, 2.53, 20.019], [8.003, 7.577, 6.683], [0.567, 2.962, 7.247], [3.082, 6.84, 7.778], [10.457, 3.431, 10.277], [7.867, 2.301, 6.854], [8.279, 9.181, 8.88], [9.19, 0.723, 5.114], [6.716, 6.516, 8.63], [3.444, 5.372, 5.673], [4.472, 10.071, 8.306], [1.948, 3.514, 6.672], [8.04, 1.772, 17.843], [4.368, -0.019, 9.858], [2.856, 9.693, 5.903], [2.715, 2.455, 17.348], [6.602, 2.02, 10.044], [3.492, 5.835, 8.987], [9.049, 7.359, 10.691], [6.016, 0.504, 16.23], [8.104, 3.951, 8.874], [0.556, 2.949, 8.865], [3.469, 4.04, 6.623], [0.736, 6.585, 12.013], [7.447, 10.14, 6.65], [8.817, 3.32, 15.518], [7.249, 3.05, 15.136], [3.518, 9.885, 12.95], [9.828, 6.146, 11.391], [2.359, 5.683, 10.136], [3.98, 4.497, 8.128], [5.157, 0.792, 7.481], [2.002, 0.446, 11.089], [0.702, 1.832, 15.777], [2.236, 9.566, 11.95], [7.414, 4.981, 6.586], [8.147, 8.68, 10.428], [9.378, 1.076, 13.678], [7.662, 4.472, 19.913], [3.451, 0.165, 18.354], [7.444, 0.995, 19.589], [4.56, 6.938, 18.171], [8.872, 10.155, 19.692], [1.119, 9.123, 18.185], [4.288, 4.238, 18.311], [10.474, 10.023, 16.121], [5.553, 7.703, 20.21], [9.091, 2.578, 20.175], [2.363, 9.099, 23.795], [2.326, 9.849, 20.523], [2.361, 2.415, 22.27], [1.827, 0.514, 17.171], [5.86, 7.664, 22.275], [4.016, 9.198, 19.74], [4.111, 6.261, 21.789], [5.856, -0.295, 19.654], [9.362, 9.095, 23.8], [7.61, 8.783, 21.982], [2.36, 1.039, 23.742], [9.72, 5.006, 19.871], [6.99, 1.412, 15.244], [4.113, -0.25, 23.367], [0.571, 0.223, 14.294], [0.6, 3.169, 19.639], [2.361, 6.29, 23.745], [0.611, 8.782, 21.979], [0.614, 6.262, 21.788], [9.826, 7.866, 20.06], [0.611, 3.533, 21.977], [5.861, 2.416, 22.27], [7.612, -0.252, 23.368], [2.359, 3.848, 23.796], [7.61, 6.263, 21.789], [1.508, 4.711, 15.209], [4.11, 1.012, 21.786], [7.612, 4.999, 23.368], [0.614, 1.011, 21.784], [9.361, 2.415, 22.269], [0.91, 6.417, 17.572], [5.862, 3.844, 23.799], [0.934, 9.414, 12.873], [4.111, 4.999, 23.37], [7.612, 1.011, 21.785], [5.658, 5.653, 16.906], [0.612, 4.998, 23.367], [9.362, 6.286, 23.742], [0.403, 9.88, 19.919], [4.112, 3.533, 21.982], [2.57, 7.314, 20.122], [9.361, 7.665, 22.274], [2.455, 2.42, 20.144], [4.114, 8.785, 21.978], [9.361, 1.035, 23.738], [6.846, 9.688, 16.801], [2.362, 7.666, 22.272], [4.188, 2.18, 18.789], [0.612, -0.25, 23.366], [3.7, 5.513, 16.082], [4.14, 5.801, 19.737], [3.11, 6.081, 12.752], [5.861, 9.093, 23.804], [0.971, 7.551, 14.934], [9.362, 3.846, 23.797], [8.724, 7.951, 16.899], [2.218, 4.443, 17.104], [0.276, 3.678, 17.728], [0.668, 6.418, 19.561], [5.862, 1.033, 23.737], [7.612, 3.533, 21.98], [5.858, 6.284, 23.745], [4.979, -0.146, 15.18], [10.598, 3.472, 13.936], [3.678, 2.394, 11.644], [9.042, 5.464, 12.661], [1.992, 4.818, 19.336], [6.578, 8.214, 10.635], [8.481, 9.826, 11.479], [1.09, 3.06, 11.387], [5.83, 4.995, 20.484], [3.804, 8.001, 14.812], [7.131, 3.365, 13.543], [5.163, 1.241, 11.102], [6.514, 7.136, 15.88], [9.673, 2.193, 16.95], [0.478, 1.193, 18.668], [7.046, 5.186, 12.785], [5.456, 1.454, 17.384], [2.571, 6.422, 14.65], [7.594, 8.244, 19.142], [7.177, 5.456, 18.297], [0.206, 8.075, 16.634], [7.818, 0.033, 13.194]]}, "run_times": ["melt and quench of 2 cells with the learned potential PET-MAD, 64 runs (166 atoms): 2,030 to 5,473 s each on 4 vCPUs (AMD EPYC, Intel Xeon).", "r²SCAN relaxation, 126 runs (166 atoms): 122 to 878 s each on 16 vCPUs (AMD EPYC, Intel Xeon).", "HSE06 single point, 4 runs (166 atoms): 543 to 712 s each on 16 vCPUs (AMD EPYC, Intel Xeon)."]}